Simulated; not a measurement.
{"formula": "Zr0.233Ti0.767N", "space_group": "Fm-3m", "property": "random alloy", "of": {"alloy": "Zr1-xTixN", "x": 0.767}, "method": {"name": "r²SCAN on a special quasirandom cell of 60 atoms, at 0 K and without the entropy of mixing", "program": "The DFT code, and icet 4.0 for the arrangement", "known_error": "We have no test on such alloys, and in our tests on six alloys of two metals, the mixing energy missed the measured or fitted one by 17 meV per atom on average, and by 48 in Cu–Au."}, "notes": ["Neither end member was found to have moments, and the cell was calculated without spin.", "The distances are means over each shared site's 6 nearest atoms.", "The formation energy is relative to ω-Ti (lower in r²SCAN than its usual form), ω-Zr (lower in r²SCAN than its usual form) and N₂ molecules.", "Our list of phases has no other structure of this formula, so none was compared."], "structure": {"cell": {"a": 4.329}, "sites": [[{"Zr": 0.233, "Ti": 0.767}, "4a", 0, 0, 0], ["N", "4b", 0.5, 0.5, 0.5]], "relaxed_in": "r²SCAN", "starting_structure": "one between the relaxed ZrN and TiN, both begun in the structure of ZrN, which is a measured one from the Crystallography Open Database"}, "values": {"mixing_energy_meV_per_atom": 46.7, "interaction_parameter_eV_per_shared_site": 0.522, "formation_energy_eV_per_atom": -1.895, "density_g_per_cm3": 5.89, "volume_Å3_per_atom": 10.14, "volume_above_vegards_law_percent": 1.0, "mean_nearest_neighbour_distances_Å": {"Zr–N": 2.21, "Ti–N": 2.15}}, "ground_state": {"method": "r²SCAN", "program": "dft", "energy_above_hull_meV_per_atom": 47}, "notes_on_the_results": {"notes": ["The mixing energy takes the end members on the cell's own k-points, and would be 46.0 meV per atom with them on their usual meshes. In our tests on small cells of metals, the k-points left errors of up to 4 meV per atom in the mixing energy.", "The structure is the supercell's average, in ZrN's symmetry, and the atoms lie up to 0.10 Å from its sites. A learned potential took the relaxation's first steps, and DFT finished it."]}, "run_times": {"this_property": ["r²SCAN single point, 10 runs (2 atoms): from 1 s (13×13×13 k-mesh, light settings) to 18 s (5,400 k-points) on 4 vCPUs (AMD EPYC), summing to 56 s.", "r²SCAN single point (60 atoms, 180 k-points): 4.0 min on 16 vCPUs (AMD EPYC).", "r²SCAN relaxation, 4 runs (2 atoms): from 4 s (17×17×17 k-mesh, 4 steps) to 7 s (22×22×22 k-mesh, 3 steps) on 4 vCPUs (AMD EPYC), summing to 22 s.", "r²SCAN relaxation (60 atoms, 80 k-points, 5 steps): 16 min on 16 vCPUs (Intel Xeon).", "r²SCAN single point with band energies, 2 runs (2 atoms): 3 s (13×13×13 k-mesh, bands at 332 k-points) and 4 s (12×12×12 k-mesh, bands at 256 k-points) on 4 vCPUs.", "The learned potential PET-MAD, first guess at the structure, which DFT may not use (2 atoms): 12 s on 4 vCPUs (AMD EPYC).", "The learned potential PET-MAD, relaxations of the shaken end members, with the choice of their supercell (60 atoms): 31 s on 4 vCPUs (AMD EPYC).", "icet and the learned potential PET-MAD, search for a special quasirandom structure, and its relaxation to start DFT from (60 atoms): 30 s on 4 vCPUs (AMD EPYC).", "Together these used 5.4 vCPU-hours.", "Its runs, timed or not, include those on its pure end members."]}}